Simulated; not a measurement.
{"formula": "Pd8As2P", "space_group": "C2/m", "property": "plasma frequency and Fermi velocity", "method": {"name": "r²SCAN", "program": "The DFT code and BoltzTraP2 26.3.1", "known_error": "In our tests on 28 metals, its plasma frequencies missed the measured ones by 13% in the median and were mostly too high, most of all in the magnets Fe and FeSn, at 1.7 and 2.6 times the measured."}, "notes": ["BoltzTraP2 interpolated the bands from 947 irreducible k-points. The sums over the Fermi surface are at 300 K, without spin–orbit coupling. The plasma frequency is Drude's, unscreened. All electrons are taken to have one mean free path λ, which isn't calculated. Correlations that make electrons heavier are left out."], "structure": {"cell": {"a": 14.672, "b": 4.096, "c": 5.911, "beta": 110.57}, "sites": [["Pd", "4i", 0.0862, 0, 0.4274], ["Pd", "4i", 0.1674, 0, 0.9635], ["Pd", "4i", 0.2976, 0, 0.6909], ["Pd", "4i", 0.4667, 0, 0.1864], ["As", "4i", 0.3246, 0, 0.3132], ["P", "2a", 0, 0, 0]], "relaxed_in": "r²SCAN", "starting_structure": "a calculated one from the Alexandria database"}, "values": {"plasma_frequency_eV": 3.78, "rms_fermi_velocity_1e5_m_per_s": 5.58, "resistivity_times_mean_free_path_1e-16_ohm_m2": 20.1, "lowest_plasma_frequency_eV": 2.9, "highest_plasma_frequency_eV": 4.17, "resistivity_times_mean_free_path_along_best_axis_1e-16_ohm_m2": 15.9, "resistivity_times_mean_free_path_along_worst_axis_1e-16_ohm_m2": 30.3}, "ground_state": {"method": "r²SCAN", "program": "dft", "energy_above_hull_meV_per_atom": 28, "magnetic_order": "none"}, "notes_on_the_results": {"notes": ["The plasma frequency is 4.17 eV along b, 4.13 at 21° from c and 2.90 at 18° from [101], with a root mean square of 3.78. On their own k-mesh, these sums have 0.27 states per eV and atom at the Fermi level.", "The resistivity times λ is 15.9 × 10⁻¹⁶ Ω m² at 22° from c, 18.9 along b and 30.3 at 19° from [101], with a harmonic mean of 20.1."]}, "run_times": {"this_property": ["r²SCAN single point with band energies, 5 runs (11 atoms, 315 k-points): from 17 s (bands at 352 k-points) to 31 s (bands at 947 k-points) on 16 vCPUs (AMD EPYC), summing to 2.0 min.", "BoltzTraP2, band interpolation and Boltzmann transport, 3 runs (11 atoms, 5 bands): from 5 s (128 irreducible k-points) to 8 s (947 irreducible k-points) on 4 vCPUs (AMD EPYC), summing to 19 s.", "Together these used 33 vCPU-minutes."]}}